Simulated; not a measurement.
{"formula": "Rb2HfO3", "space_group": "Cmcm", "property": "relaxed structure and formation energy", "method": {"name": "r²SCAN", "program": "dft", "known_error": "On oxides and halides in our tests, it missed measured formation enthalpies by 0.07 eV per atom and volumes by 1% on average. Its competing phases and elements may have used any of our builds. Put on one zero, their energies agreed within 0.13 meV per atom in nine of ten, but about one magnetic run in fifty ended in another state."}, "notes": ["A learned potential took the relaxation's first steps, and DFT finished it. No distortion of lower symmetry was looked for, except any that an order of spins or orbitals brings, so the crystal may be unstable against one.", "The values with spin–orbit coupling rest on a further run, with no atom moved. All the others leave it out.", "The hull is built from a list of measured and predicted phases of these elements, in the same method. Most of those were relaxed by a learned potential and then loosely by DFT, which in a few left the potential's cell as it was.", "In our tests the cohesive energies of 22 transition metals missed by 0.4 eV per atom on average, and a compound carries its elements' errors in proportion.", "A label such as O1 counts that element's sites, in the structure's order.", "The formation energy is relative to bcc Rb, hcp Hf and O₂ molecules.", "The gap in r²SCAN is typically 20 to 30% too narrow, by our tests."], "structure": {"cell": {"a": 10.738, "b": 7.4, "c": 5.834}, "sites": [["Rb", "8g", 0.1623, 0.1419, 0.25], ["Hf", "4c", 0, 0.5859, 0.25], ["O", "4c", 0, 0.8429, 0.25], ["O", "8e", 0.3759, 0, 0]], "relaxed_in": "r²SCAN", "before_relaxation": {"source": "a calculated one, made by putting other elements into a structure from the Materials Project or the Crystallography Open Database and relaxing it with the learned potential PET-OMat", "space_group": "Cmcm", "cell": {"a": 10.876, "b": 7.489, "c": 5.89}, "sites": [["Rb", "8g", 0.1621, 0.1397, 0.25], ["Hf", "4c", 0, 0.5847, 0.25], ["O", "4c", 0, 0.8404, 0.25], ["O", "8e", 0.3773, 0, 0]]}}, "values": {"formation_energy_eV_per_atom": -2.698, "energy_above_hull_meV_per_atom": 0, "cohesive_energy_eV_per_atom": 5.43, "band_gap_eV": 4.22, "gap_is_direct": false, "least_direct_gap_eV": 4.25, "density_g_per_cm3": 5.69, "volume_Å3_per_atom": 19.31, "magnetic_order": "none", "formation_energy_with_spin_orbit_eV_per_atom": -2.697, "band_gap_with_spin_orbit_eV": 4.22, "least_direct_gap_with_spin_orbit_eV": 4.25, "dimensions_of_bonding": 3, "is_polar": false, "nearest_neighbours_Å": {"Hf–O": 1.9, "Rb–O": 2.82}, "neighbours": {"Rb": "7 O at 2.82 to 3.40 Å [1 more O at 3.92 Å]", "Hf": "5 O (1 at 1.90 and 4 at 2.07 Å) [HfO₅ square pyramid]", "O1": "1 Hf at 1.90 Å and 6 Rb (2 at 2.82 and 4 at 3.40 Å)", "O2": "2 Hf at 2.07 Å (100° apart) and 4 Rb (2 at 2.91 and 2 at 3.05 Å)"}, "shortest_distances_of_other_pairs_Å": {"Hf–Hf": 3.18, "Rb–Rb": 3.48, "Rb–Hf": 3.65}, "lowest_mixture_of_other_formulas": [{"formula": "Rb4HfO4", "space_group": "P2_1/c", "share_of_atoms": 0.562, "formation_energy_eV_per_atom": -2.225, "structure_is_from": "OQMD"}, {"formula": "Rb4Hf5O12", "space_group": "P-3m1", "share_of_atoms": 0.438, "formation_energy_eV_per_atom": -3.192, "structure_is_by_analogy": true}], "energy_above_that_mixture_meV_per_atom": -50}, "notes_on_the_results": {"notes": ["Through its 5 O, Hf shares edges with 2 Hf. That count leaves out Rb.", "Learned potentials relaxed some other structures of this formula and put them higher, and DFT didn't calculate them. The nearest is in space group Cmce, and is estimated to lie about 100 meV per atom higher.", "The relaxed crystal is itself among the listed phases, one built by analogy with a form of Cs₂HfO₃.", "No moments survive from a start with parallel spins.", "The band gap is indirect, from the zone-boundary point k = (1, 0, 0) to Γ. The least direct gap lies at Γ. Here k is in the reciprocal axes of the conventional cell."]}, "run_times": {"relaxation_and_ground_state": ["The learned potential PET-MAD, first guess at the structure, which DFT may not use (12 atoms): 12 s on 4 vCPUs (Intel Xeon).", "r²SCAN single point, 3 runs (12 atoms): from 6 s (36 k-points) to 21 s (160 k-points) on 4 vCPUs (Intel Xeon), summing to 41 s.", "r²SCAN relaxation (12 atoms, 36 k-points, 5 steps): 19 s on 4 vCPUs (Intel Xeon).", "r²SCAN single point with band energies, 2 runs (12 atoms, 36 k-points): 13 s (bands at 8 k-points) and 14 s (bands at 70 k-points) on 4 vCPUs (Intel Xeon Platinum 8488C).", "r²SCAN+SOC single point with band energies (12 atoms, 36 k-points, bands at 11 k-points): 30 s on 4 vCPUs (Intel Xeon Platinum 8259CL).", "Together these used 8.6 vCPU-minutes."]}}